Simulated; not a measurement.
{"formula": "Y2MnFeGe2C", "space_group": "Cm", "property": "electric field gradients and quadrupole couplings", "method": {"name": "r²SCAN", "program": "dft", "known_error": "In our tests on 74 crystals, none a known magnet or with a U, 83 quadrupole couplings lay typically 10% from the measured ones, but small ones can be far off, and in four salts with nearly degenerate d orbitals Fe's Mössbauer splittings were mostly 1.6 to 3 times too large."}, "notes": ["The gradients are for atoms at rest. Vzz is the tensor's principal value of largest size. A coupling is the size of eQVzz/h, for the isotope's tabulated quadrupole moment Q (Stone, IAEA, INDC(NDS)-0833, 2021). A site's number counts its element's sites in the structure's order.", "The gradients are those of the magnetic state, whose order, uneven filling of the orbitals or slight distortion can give a site a gradient or an asymmetry that the structure's symmetry forbids. Where it makes a site's atoms differ, the largest is given. An NQR line leaves out the hyperfine field of that order, which would split it.", "The remaining notes are on the crystal's structure and ground state.", "r²SCAN puts the magnetic metals Cr, Fe and Co too low in energy beside many of their compounds, so one that has been made can seem unstable, most of all where that element is among its competing phases.", "r²SCAN can give a metal moments that are too large, or that the real one lacks, and can choose the wrong order."], "caution": "Some of these results are doubtful; see the notes after them.", "structure": {"cell": {"a": 10.893, "b": 3.963, "c": 6.926, "beta": 127.74}, "sites": [["Y", "2a", 0, 0, 0], ["Y", "2a", 0.121, 0, 0.5745], ["Mn", "2a", 0.3629, 0, 0.1981], ["Fe", "2a", 0.7578, 0, 0.3731], ["Ge", "2a", 0.4024, 0, 0.5905], ["Ge", "2a", 0.7086, 0, 0.974], ["C", "2a", 0.5643, 0, 0.2903]], "relaxed_in": "r²SCAN", "starting_structure": "a calculated one from the Open Quantum Materials Database"}, "values": {"sites": {"Y1": {"Vzz_1e21_V_per_m2": -2.84, "asymmetry": 0.38}, "Y2": {"Vzz_1e21_V_per_m2": -2.55, "asymmetry": 0.42}, "Mn": {"Vzz_1e21_V_per_m2": -5.01, "asymmetry": 0.04, "Vzz_axis": "towards a neighbouring C", "isotope": "55Mn", "quadrupole_coupling_size_MHz": 40.0, "highest_NQR_line_MHz": 12.0}, "Fe": {"Vzz_1e21_V_per_m2": 4.7, "asymmetry": 0.93}, "Ge1": {"Vzz_1e21_V_per_m2": 12.8, "asymmetry": 0.23, "isotope": "73Ge", "quadrupole_coupling_size_MHz": 60.6, "highest_NQR_line_MHz": 10.1}, "Ge2": {"Vzz_1e21_V_per_m2": 9.84, "asymmetry": 0.57, "isotope": "73Ge", "quadrupole_coupling_size_MHz": 46.6, "highest_NQR_line_MHz": 7.56}, "C": {"Vzz_1e21_V_per_m2": -2.37, "asymmetry": 0.33}}}, "ground_state": {"method": "r²SCAN", "program": "dft", "energy_above_hull_meV_per_atom": 15, "magnetic_order": "ferrimagnetic", "kind_of_order_is_decided_in_this_method": false}, "notes_on_the_results": {"notes": ["By Löwdin's projections, Mn's d orbitals hold 5.69 electrons, and dxy + dx²−y² − (dxz + dyz)/2 − dz² is 0.00, with z along the axis of Vzz. These counts move charge from anions to cations, so they compare only between sites with like neighbours, and to about 0.03 electron. A positive imbalance makes Vzz more positive, but uneven p orbitals, which aren't counted, often outweigh it.", "At Y1, Y2, Fe, Ge1, Ge2 and C, a coarser mesh of k-points may change the gradient by up to a quarter, or by 0.04 × 10²¹ V/m² where it is small.", "Where the asymmetry is near 1, Vzz's sign and axis say little.", "The remaining notes are on the crystal's structure and ground state.", "The magnetic order is undecided, since the lowest states are too close to rank with confidence."]}, "run_times": {"this_property": ["r²SCAN single point with electric field gradients, 2 runs (7 atoms, spin-polarised): 2.1 min (1,728 k-points) and 4.8 min (3,600 k-points) on 16 vCPUs (AMD EPYC).", "r²SCAN single point (7 atoms, 900 k-points, spin-polarised): 82 s on 16 vCPUs (AMD EPYC).", "Together these used 2.2 vCPU-hours."]}}